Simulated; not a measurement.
{"material": "amorphous Zn₆₂Sn₃₈ oxide", "family": "amorphous oxide semiconductors", "design": {"base": "Sn", "second": "Zn", "second_percent": 62, "third": null, "third_percent": 0, "fourth": null, "fourth_percent": 0}, "nominal_atomic_percent": {"O": 57.98, "Sn": 15.97, "Zn": 26.05}, "method": "One cell of this glass, which learned potentials quenched from the melt and DFT then relaxed. One cell's values scatter about the glass's. Springs kept the hot anions from pairing. So fast a quench leaves more disorder than a real glass has, and the composition may really crystallise or unmix. VASP then calculated the cells in r²SCAN+rVV10 at one k-point, without spin. A cell counts as relaxed if no force is over 0.15 eV/Å. A learned potential proposes how the ions follow a strain or a field, and directions in which it slides are pinned. That can leave one cell's modulus a fifth too high. The moduli are Voigt's averages, an upper bound. Neighbours are counted within 1.32 times the cation's usual distance to its three nearest anions, and their means are over the cations. The mean bond length averages each kind of bond's median. The formation energy is from the elements' crystals and molecules, whose runs had their own cutoff and k-meshes, with no correction. The electrons' responses are plain r²SCAN's. ε∞ is from our DFT code, by perturbation theory on a 3×3×3 mesh, with the cells as VASP had relaxed them. The ions' part of κ is VASP's, with Born charges from a finite field at one k-point. The spectrum is VASP's, of independent electrons on a 3×3×3 mesh, with the empty bands raised by HSE06's shift. Tauc's line is fitted where α is 30,000 to 200,000 per cm, and no gap is given where it ends well below the cells' lowest transitions. The index is at 633 nm, from our DFT code's ε∞, with that spectrum's dispersion.", "check_against_measurements": {"summary": "Against measurements on dense films and bulk glasses of oxides and oxynitrides, this method's mean error, and its root-mean-square error in a change, were: density 1% low and 5% (45 cases); Young's modulus 18% low and 21% (29 cases); index 1% high and 3% (34 cases); dielectric constant κ 3% low and 37% (76 cases); Tauc gap 13% low and 23% (31 cases, and 1 with no value). Over amorphous materials of all sorts, they were 1% high and 2% for 50 bond lengths, and 1% high and 13% for 53 coordination numbers. No formation energy or thermal conductivity was compared. Those cases had ε∞ from VASP's finite field at one k-point, so the index and κ with our DFT code's ε∞ haven't been compared with measurements.", "properties": {"density": {"bar": "met", "least_change_taken_as_resolved": "12%"}, "Young's modulus": {"bar": "missed, with an error in a change of 21% (23% among films), against a bar of 11% and 64% for predicting no change", "least_change_taken_as_resolved": "26%"}, "refractive index": {"bar": "missed, with an error in a change of 4.1% among films, against a bar of 3.5% and 19% for predicting no change", "least_change_taken_as_resolved": "7%"}, "dielectric constant κ": {"bar": "missed, with an error in a change of 37% (45% among films), against a bar of 15% and 90% for predicting no change", "least_change_taken_as_resolved": "57%"}, "mean bond length": {"bar": "missed, with an error in a change of 2.7% among films, against a bar of 2% and 22% for predicting no change", "least_change_taken_as_resolved": "4%"}, "mean coordination number": {"bar": "missed, with an error in a change of 13% (15% among films), against a bar of 10% and 69% for predicting no change", "least_change_taken_as_resolved": "17%"}}}, "atoms_in_the_cell": {"O": 58, "Sn": 16, "Zn": 26}, "density_g_per_cm3": 6.088, "youngs_modulus_gpa": 106.591, "mean_coordination": 4.81, "mean_bond_length_angstrom": 2.022, "formation_energy_ev_per_atom": -1.661, "static_dielectric_constant": 13.759, "refractive_index": 2.124, "bulk_modulus_gpa": 118.659, "shear_modulus_gpa": 39.47, "electronic_dielectric_constant": 4.257, "hse06_gap_between_levels_at_gamma_ev": 2.474, "failures": [], "structure_from_the_learned_potential": {"cubic_cell_side_angstrom": 10.761, "positions_angstrom": {"O": [[3.73, 4.828, 8.11], [1.577, 2.625, 9.426], [7.814, 2.776, 4.403], [6.325, 7.311, 1.544], [0.982, 0.83, 1.18], [0.424, 6.8, 4.756], [10.095, 2.451, 7.449], [10.191, 9.967, 7.547], [0.766, 9.392, 5.432], [2.409, 7.034, 10.427], [9.634, 0.563, 10.366], [7.439, 9.75, 0.781], [6.822, 6.186, 7.211], [10.333, 4.147, 4.688], [0.238, 1.505, 4.324], [4.125, 5.984, 2.218], [5.879, 8.763, 6.598], [5.268, 10.052, 9.465], [6.428, 8.611, 3.894], [3.8, 0.887, 0.521], [4.304, 1.772, 8.509], [8.223, 10.506, 4.877], [9.485, 5.639, 2.697], [3.003, 0.857, 3.504], [6.801, 5.45, 4.137], [0.769, 5.123, 10.343], [4.886, 3.992, 5.759], [7.884, 8.342, 9.056], [9.14, 8.632, 2.45], [8.678, 7.636, 5.511], [7.536, 0.33, 7.99], [5.047, 3.214, 2.979], [6.022, 0.383, 2.57], [10.336, 8.909, 10.518], [2.324, 2.266, 6.041], [1.321, 6.561, 2.089], [9.196, 3.373, 9.839], [1.131, 4.524, 7.08], [7.046, 4.458, 1.246], [2.932, 10.32, 6.508], [1.518, 3.869, 2.136], [1.795, 10.218, 9.173], [9.099, 6.481, 10.507], [4.802, 6.804, 4.804], [6.67, 3.13, 7.669], [6.52, 1.734, 0.045], [3.386, 8.771, 3.949], [9.525, 5.202, 7.859], [0.484, 7.445, 8.145], [9.046, 0.548, 2.345], [4.031, 4.333, 0.136], [5.457, 1.058, 5.594], [4.219, 9.232, 1.403], [9.325, 3.127, 1.857], [5.324, 6.843, 9.558], [3.026, 7.872, 7.356], [2.615, 4.926, 4.498], [1.191, 9.348, 2.368]], "Sn": [[3.521, 6.673, 8.818], [4.614, 4.908, 3.977], [0.17, 3.883, 8.825], [0.452, 2.852, 5.872], [8.059, 4.269, 3.101], [2.726, 10.576, 1.882], [5.628, 10.634, 0.603], [6.718, 7.168, 5.454], [0.293, 7.09, 10.14], [4.827, 7.88, 2.82], [0.795, 5.214, 3.518], [1.393, 9.239, 7.447], [10.32, 10.048, 1.42], [2.462, 5.305, 1.018], [7.6, 9.938, 2.937], [8.893, 10.047, 9.022]], "Zn": [[7.917, 7.833, 0.588], [3.419, 3.226, 9.39], [9.584, 9.39, 5.752], [6.232, 1.533, 8.797], [8.481, 1.961, 0.47], [2.953, 4.193, 6.319], [0.806, 0.966, 9.916], [5.614, 4.764, 7.469], [9.081, 1.39, 4.183], [1.838, 0.296, 4.928], [6.431, 2.757, 5.715], [8.323, 6.562, 8.437], [0.012, 6.15, 6.583], [4.03, 8.747, 5.811], [9.033, 4.715, 0.529], [5.644, 5.83, 0.571], [0.364, 2.331, 2.34], [4.839, 1.415, 3.743], [6.754, 10.504, 6.252], [9.429, 7.236, 3.765], [8.451, 3.442, 7.946], [5.988, 8.492, 8.578], [1.543, 8.191, 3.938], [3.864, 1.268, 6.696], [5.525, 3.088, 1.121], [3.539, 0.149, 9.326]]}}, "structure_relaxed_by_dft": {"cubic_cell_side_angstrom": 10.728, "positions_angstrom": {"O": [[3.685, 4.794, 8.093], [1.575, 2.571, 9.324], [7.77, 2.772, 4.371], [6.275, 7.266, 1.51], [0.994, 0.835, 1.189], [0.441, 6.813, 4.708], [10.07, 2.438, 7.353], [10.153, 9.9, 7.599], [0.75, 9.401, 5.48], [2.494, 7.028, 10.423], [9.616, 0.551, 10.367], [7.434, 9.704, 0.767], [6.817, 6.139, 7.177], [10.278, 4.155, 4.596], [0.241, 1.508, 4.288], [4.029, 5.985, 2.209], [5.866, 8.73, 6.576], [5.24, 9.988, 9.441], [6.427, 8.563, 3.866], [3.809, 0.906, 0.529], [4.308, 1.756, 8.497], [8.194, 10.482, 4.877], [9.422, 5.682, 2.695], [2.986, 0.885, 3.507], [6.763, 5.437, 4.113], [0.9, 5.069, 10.206], [4.848, 3.997, 5.737], [7.848, 8.274, 9.054], [9.117, 8.625, 2.469], [8.653, 7.614, 5.557], [7.533, 0.311, 7.996], [5.015, 3.21, 2.961], [6.004, 0.388, 2.56], [10.302, 8.86, 10.545], [2.316, 2.271, 5.989], [1.143, 6.525, 1.807], [9.192, 3.314, 9.767], [1.124, 4.533, 7.01], [7.015, 4.441, 1.218], [2.913, 10.321, 6.566], [1.534, 3.87, 2.117], [1.797, 10.13, 9.231], [9.114, 6.428, 10.506], [4.765, 6.784, 4.765], [6.637, 3.119, 7.645], [6.522, 1.707, 0.044], [3.392, 8.796, 3.947], [9.497, 5.173, 7.809], [0.551, 7.384, 8.238], [9.013, 0.569, 2.349], [4.075, 4.28, 0.132], [5.444, 1.053, 5.587], [4.21, 9.212, 1.412], [9.311, 3.146, 1.837], [5.291, 6.768, 9.456], [3.011, 7.837, 7.276], [2.552, 4.928, 4.439], [1.206, 9.306, 2.379]], "Sn": [[3.461, 6.652, 8.751], [4.56, 4.895, 3.947], [0.179, 3.859, 8.751], [0.458, 2.895, 5.791], [8.04, 4.276, 3.084], [2.727, 10.558, 1.89], [5.618, 10.585, 0.594], [6.688, 7.126, 5.439], [0.356, 7.041, 10.303], [4.805, 7.848, 2.811], [0.742, 5.258, 3.416], [1.382, 9.191, 7.491], [10.302, 10.029, 1.446], [2.485, 5.248, 0.961], [7.578, 9.922, 2.94], [8.849, 9.977, 9.07]], "Zn": [[7.924, 7.761, 0.635], [3.404, 3.188, 9.366], [9.534, 9.384, 5.799], [6.23, 1.522, 8.776], [8.463, 1.928, 0.501], [2.939, 4.222, 6.283], [0.795, 0.951, 9.884], [5.579, 4.752, 7.495], [9.052, 1.399, 4.192], [1.845, 0.346, 4.967], [6.402, 2.774, 5.69], [8.328, 6.537, 8.407], [0.035, 6.188, 6.585], [4.03, 8.803, 5.807], [8.942, 4.648, 0.453], [5.625, 5.796, 0.49], [0.374, 2.333, 2.342], [4.828, 1.42, 3.746], [6.74, 10.479, 6.264], [9.375, 7.253, 3.8], [8.429, 3.409, 7.871], [5.964, 8.438, 8.556], [1.548, 8.264, 4.029], [3.855, 1.312, 6.684], [5.503, 3.042, 1.108], [3.523, 0.141, 9.29]]}}, "run_times": ["r²SCAN response to a field in our DFT code, 4 runs (100 atoms): 29 to 33 s each on one H100."]}